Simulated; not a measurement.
{"material": "amorphous Si₂Ta₂O₉ on GaN", "family": "amorphous insulators on GaN and silicon carbide", "design": {"channel": "GaN", "host": "Si", "guest": "Ta", "share": 0.5, "nitrogen": 0}, "what": "one periodic stack of amorphous Si₂Ta₂O₉ and GaN(0001), with two interfaces", "formula": "Ga120Ta18H18N120O90Si18", "method": "Quenched from the melt with the learned potential PET-MAD, and partly relaxed in r²SCAN with the channel's inner planes held. The barriers use this stack's line-up, HSE06 edges for the channel, and dielectric-dependent PBE0 edges for the vibrating glass. The channel is two mirrored halves, whose backs are capped with hydrogen and face each other across a gap.", "check_against_measurements": {"summary": "Barriers for holes were compared with 18 photoemission values from three groups, mostly of simple oxides on GaN. A change of insulator within one group's values was 0.63 eV off, against 1.03 eV for predicting no change, but among the metal oxides alone it was hardly better than predicting no change. Barriers for electrons failed the same check (1.6 eV off, no better than no change), and oxynitrides, the interface's own dipole and the other properties are unchecked.", "properties": {"barrier for holes": {"bar": "missed, with an error in a change of 0.63 eV, where 0.5 was allowed and predicting no change gives 1.03", "least_change_taken_as_resolved": "0.65 eV"}}, "failed": {"barrier for electrons": "an error in a change of 1.63 eV, against a bar of 0.50 and 1.60 for predicting no change"}}, "known_limit": "Against 12 measured cases on GaN and SiC, ten of this method's conduction edges were within about 0.8 eV, as often high as low. MgO's was about 3 eV too low, and that of an oxide of Al and Ti 1.5 eV too high. So a change in the barrier for electrons between insulators was no better than predicting none.", "caveats": ["By our own rule, a cell is partly crystallised if its cations' strongest Bragg peak is over half a perfect crystal's. Glassy ones have 0.15 to 0.4 of it, and some lie between.", "The hybrid's gaps of these glasses can miss those of real films by about 2 eV either way. Silica's is 9.9 eV against a measured 8.9 (Afanas'ev and Stesmans, 2000), and MgO's barriers on GaN are 2.3 eV for holes and 0.1 for electrons, against a measured 1.2 and 2.8 (Supardan and colleagues, 2019)."], "against_photoemission": "This very pair wasn't compared. In the check's SiO₂ on GaN, the barrier for holes is within 0.1 eV of the median of 2 series of measurements (whose values span 1.2 eV). In the check's Ta₂O₅ on GaN, the insulator's conduction edge over the channel's valence edge is 0.78 eV above one group's measured value, and the barrier for holes is 0.44 eV above one group's measured value. This design may miss by another amount.", "quench_ps": 13.8, "partly_crystallised": false, "strongest_bragg_peak_of_the_cations": 0.173, "barriers_ev": {"electrons": 2.083, "holes": 1.52}, "r2scan_gap_at_one_k_point_ev": 1.717, "largest_force_left_ev_angstrom": 0.117, "structure_from_learned_potential": {"lattice_angstrom": [[9.567, 5.524, 0.0], [-9.567, 5.524, 0.0], [0.0, 0.0, 48.136]], "sites_fractional": [["Ga", 0.9955, 0.4924, 0.5829], ["Ga", 0.1813, 0.8418, 0.5828], ["Ga", 0.0015, 0.0049, 0.5851], ["Ga", 0.1597, 0.3263, 0.5865], ["Ga", 0.3345, 0.6656, 0.5834], ["Ga", 0.3318, 0.1669, 0.5814], ["Ga", 0.5015, 0.4974, 0.5822], ["Ga", 0.6721, 0.8358, 0.5827], ["Ga", 0.5098, 0.0033, 0.5824], ["Ga", 0.6647, 0.3282, 0.5833], ["Ga", 0.8417, 0.6647, 0.5808], ["Ga", 0.8334, 0.1662, 0.5806], ["N", 0.1647, 0.6661, 0.5708], ["N", 0.3417, 0.0034, 0.5686], ["N", 0.1647, 0.1671, 0.5691], ["N", 0.3313, 0.4957, 0.5718], ["N", 0.5027, 0.8309, 0.5699], ["N", 0.4995, 0.3325, 0.5692], ["N", 0.6728, 0.6661, 0.5699], ["N", 0.8345, 0.9967, 0.5684], ["N", 0.6701, 0.1691, 0.5676], ["N", 0.8307, 0.4964, 0.569], ["N", 0.0081, 0.837, 0.5723], ["N", 0.0033, 0.3347, 0.5687], ["Ga", 0.1661, 0.6663, 0.5295], ["Ga", 0.335, 0.0009, 0.5286], ["Ga", 0.1657, 0.1673, 0.5293], ["Ga", 0.3317, 0.4982, 0.5301], ["Ga", 0.5006, 0.8333, 0.5293], ["Ga", 0.5001, 0.333, 0.5289], ["Ga", 0.6672, 0.6668, 0.529], ["Ga", 0.8336, 0.9994, 0.5288], ["Ga", 0.6672, 0.1672, 0.5283], ["Ga", 0.8326, 0.4985, 0.5287], ["Ga", 0.0019, 0.8354, 0.5296], ["Ga", 0.0012, 0.3335, 0.529], ["N", 0.0, 0.5, 0.5156], ["N", 0.1667, 0.8333, 0.5156], ["N", 0.0, 0.0, 0.5156], ["N", 0.1667, 0.3333, 0.5156], ["N", 0.3333, 0.6667, 0.5156], ["N", 0.3333, 0.1667, 0.5156], ["N", 0.5, 0.5, 0.5156], ["N", 0.6667, 0.8333, 0.5156], ["N", 0.5, 0.0, 0.5156], ["N", 0.6667, 0.3333, 0.5156], ["N", 0.8333, 0.6667, 0.5156], ["N", 0.8333, 0.1667, 0.5156], ["Ga", 0.0, 0.5, 0.475], ["Ga", 0.1667, 0.8333, 0.475], ["Ga", 0.0, 0.0, 0.475], ["Ga", 0.1667, 0.3333, 0.475], ["Ga", 0.3333, 0.6667, 0.475], ["Ga", 0.3333, 0.1667, 0.475], ["Ga", 0.5, 0.5, 0.475], ["Ga", 0.6667, 0.8333, 0.475], ["Ga", 0.5, 0.0, 0.475], ["Ga", 0.6667, 0.3333, 0.475], ["Ga", 0.8333, 0.6667, 0.475], ["Ga", 0.8333, 0.1667, 0.475], ["N", 0.1667, 0.6667, 0.4617], ["N", 0.3333, 1.0, 0.4617], ["N", 0.1667, 0.1667, 0.4617], ["N", 0.3333, 0.5, 0.4617], ["N", 0.5, 0.8333, 0.4617], ["N", 0.5, 0.3333, 0.4617], ["N", 0.6667, 0.6667, 0.4617], ["N", 0.8333, 1.0, 0.4617], ["N", 0.6667, 0.1667, 0.4617], ["N", 0.8333, 0.5, 0.4617], ["N", 0.0, 0.8333, 0.4617], ["N", 1.0, 0.3333, 0.4617], ["Ga", 0.1667, 0.6667, 0.421], ["Ga", 0.3333, 1.0, 0.421], ["Ga", 0.1667, 0.1667, 0.421], ["Ga", 0.3333, 0.5, 0.421], ["Ga", 0.5, 0.8333, 0.421], ["Ga", 0.5, 0.3333, 0.421], ["Ga", 0.6667, 0.6667, 0.421], ["Ga", 0.8333, 1.0, 0.421], ["Ga", 0.6667, 0.1667, 0.421], ["Ga", 0.8333, 0.5, 0.421], ["Ga", 0.0, 0.8333, 0.421], ["Ga", 1.0, 0.3333, 0.421], ["N", 0.0, 0.5, 0.4077], ["N", 0.1667, 0.8333, 0.4077], ["N", 0.0, 0.0, 0.4077], ["N", 0.1667, 0.3333, 0.4077], ["N", 0.3333, 0.6667, 0.4077], ["N", 0.3333, 0.1667, 0.4077], ["N", 0.5, 0.5, 0.4077], ["N", 0.6667, 0.8333, 0.4077], ["N", 0.5, 0.0, 0.4077], ["N", 0.6667, 0.3333, 0.4077], ["N", 0.8333, 0.6667, 0.4077], ["N", 0.8333, 0.1667, 0.4077], ["Ga", 0.0, 0.5, 0.3671], ["Ga", 0.1667, 0.8333, 0.3671], ["Ga", 0.0, 0.0, 0.3671], ["Ga", 0.1667, 0.3333, 0.3671], ["Ga", 0.3333, 0.6667, 0.3671], ["Ga", 0.3333, 0.1667, 0.3671], ["Ga", 0.5, 0.5, 0.3671], ["Ga", 0.6667, 0.8333, 0.3671], ["Ga", 0.5, 0.0, 0.3671], ["Ga", 0.6667, 0.3333, 0.3671], ["Ga", 0.8333, 0.6667, 0.3671], ["Ga", 0.8333, 0.1667, 0.3671], ["N", 0.1667, 0.6667, 0.3538], ["N", 0.3333, 1.0, 0.3538], ["N", 0.1667, 0.1667, 0.3538], ["N", 0.3333, 0.5, 0.3538], ["N", 0.5, 0.8333, 0.3538], ["N", 0.5, 0.3333, 0.3538], ["N", 0.6667, 0.6667, 0.3538], ["N", 0.8333, 1.0, 0.3538], ["N", 0.6667, 0.1667, 0.3538], ["N", 0.8333, 0.5, 0.3538], ["N", 0.0, 0.8333, 0.3538], ["N", 1.0, 0.3333, 0.3538], ["H", 0.3333, 1.0, 0.3326], ["H", 0.1667, 0.1667, 0.3326], ["H", 0.3333, 0.5, 0.3326], ["H", 0.5, 0.8333, 0.3326], ["H", 0.6667, 0.6667, 0.3326], ["H", 0.6667, 0.1667, 0.3326], ["H", 0.8333, 0.5, 0.3326], ["H", 0.0, 0.8333, 0.3326], ["H", 1.0, 0.3333, 0.3326], ["Ga", 0.0032, 0.5005, 0.9994], ["Ga", 0.1662, 0.8365, 0.0021], ["Ga", 0.0044, 0.0028, 0.0031], ["Ga", 0.1704, 0.3411, 0.999], ["Ga", 0.3367, 0.6706, 0.0003], ["Ga", 0.3372, 0.1697, 0.0068], ["Ga", 0.5014, 0.5075, 0.9988], ["Ga", 0.6727, 0.8357, 0.9997], ["Ga", 0.5013, 0.0019, 0.9986], ["Ga", 0.6743, 0.3404, 0.9979], ["Ga", 0.8383, 0.6688, 0.0002], ["Ga", 0.832, 0.1652, 0.0026], ["N", 0.1686, 0.6684, 0.0135], ["N", 0.3369, 0.0035, 0.0145], ["N", 0.1719, 0.1748, 0.0132], ["N", 0.3348, 0.504, 0.0137], ["N", 0.5059, 0.8371, 0.0125], ["N", 0.5046, 0.3397, 0.0117], ["N", 0.6697, 0.6673, 0.0131], ["N", 0.836, 0.0009, 0.0148], ["N", 0.6643, 0.1701, 0.0128], ["N", 0.8386, 0.503, 0.0131], ["N", 0.0018, 0.8352, 0.0152], ["N", 0.0011, 0.3322, 0.0134], ["Ga", 0.1667, 0.666, 0.0539], ["Ga", 0.3341, 0.999, 0.055], ["Ga", 0.1661, 0.1683, 0.0547], ["Ga", 0.3337, 0.5007, 0.0538], ["Ga", 0.5011, 0.8338, 0.0534], ["Ga", 0.5032, 0.3367, 0.0539], ["Ga", 0.6673, 0.667, 0.0536], ["Ga", 0.8327, 0.9994, 0.0547], ["Ga", 0.6655, 0.1672, 0.0535], ["Ga", 0.8345, 0.5006, 0.0535], ["Ga", 0.9998, 0.8326, 0.0548], ["Ga", 0.0005, 0.3336, 0.0539], ["N", 0.0, 0.5, 0.0673], ["N", 0.1667, 0.8333, 0.0673], ["N", 0.0, 0.0, 0.0673], ["N", 0.1667, 0.3333, 0.0673], ["N", 0.3333, 0.6667, 0.0673], ["N", 0.3333, 0.1667, 0.0673], ["N", 0.5, 0.5, 0.0673], ["N", 0.6667, 0.8333, 0.0673], ["N", 0.5, 0.0, 0.0673], ["N", 0.6667, 0.3333, 0.0673], ["N", 0.8333, 0.6667, 0.0673], ["N", 0.8333, 0.1667, 0.0673], ["Ga", 0.0, 0.5, 0.1079], ["Ga", 0.1667, 0.8333, 0.1079], ["Ga", 0.0, 0.0, 0.1079], ["Ga", 0.1667, 0.3333, 0.1079], ["Ga", 0.3333, 0.6667, 0.1079], ["Ga", 0.3333, 0.1667, 0.1079], ["Ga", 0.5, 0.5, 0.1079], ["Ga", 0.6667, 0.8333, 0.1079], ["Ga", 0.5, 0.0, 0.1079], ["Ga", 0.6667, 0.3333, 0.1079], ["Ga", 0.8333, 0.6667, 0.1079], ["Ga", 0.8333, 0.1667, 0.1079], ["N", 0.1667, 0.6667, 0.1212], ["N", 0.3333, 1.0, 0.1212], ["N", 0.1667, 0.1667, 0.1212], ["N", 0.3333, 0.5, 0.1212], ["N", 0.5, 0.8333, 0.1212], ["N", 0.5, 0.3333, 0.1212], ["N", 0.6667, 0.6667, 0.1212], ["N", 0.8333, 1.0, 0.1212], ["N", 0.6667, 0.1667, 0.1212], ["N", 0.8333, 0.5, 0.1212], ["N", 0.0, 0.8333, 0.1212], ["N", 1.0, 0.3333, 0.1212], ["Ga", 0.1667, 0.6667, 0.1619], ["Ga", 0.3333, 1.0, 0.1619], ["Ga", 0.1667, 0.1667, 0.1619], ["Ga", 0.3333, 0.5, 0.1619], ["Ga", 0.5, 0.8333, 0.1619], ["Ga", 0.5, 0.3333, 0.1619], ["Ga", 0.6667, 0.6667, 0.1619], ["Ga", 0.8333, 1.0, 0.1619], ["Ga", 0.6667, 0.1667, 0.1619], ["Ga", 0.8333, 0.5, 0.1619], ["Ga", 0.0, 0.8333, 0.1619], ["Ga", 1.0, 0.3333, 0.1619], ["N", 0.0, 0.5, 0.1752], ["N", 0.1667, 0.8333, 0.1752], ["N", 0.0, 0.0, 0.1752], ["N", 0.1667, 0.3333, 0.1752], ["N", 0.3333, 0.6667, 0.1752], ["N", 0.3333, 0.1667, 0.1752], ["N", 0.5, 0.5, 0.1752], ["N", 0.6667, 0.8333, 0.1752], ["N", 0.5, 0.0, 0.1752], ["N", 0.6667, 0.3333, 0.1752], ["N", 0.8333, 0.6667, 0.1752], ["N", 0.8333, 0.1667, 0.1752], ["Ga", 0.0, 0.5, 0.2158], ["Ga", 0.1667, 0.8333, 0.2158], ["Ga", 0.0, 0.0, 0.2158], ["Ga", 0.1667, 0.3333, 0.2158], ["Ga", 0.3333, 0.6667, 0.2158], ["Ga", 0.3333, 0.1667, 0.2158], ["Ga", 0.5, 0.5, 0.2158], ["Ga", 0.6667, 0.8333, 0.2158], ["Ga", 0.5, 0.0, 0.2158], ["Ga", 0.6667, 0.3333, 0.2158], ["Ga", 0.8333, 0.6667, 0.2158], ["Ga", 0.8333, 0.1667, 0.2158], ["N", 0.1667, 0.6667, 0.2291], ["N", 0.3333, 1.0, 0.2291], ["N", 0.1667, 0.1667, 0.2291], ["N", 0.3333, 0.5, 0.2291], ["N", 0.5, 0.8333, 0.2291], ["N", 0.5, 0.3333, 0.2291], ["N", 0.6667, 0.6667, 0.2291], ["N", 0.8333, 1.0, 0.2291], ["N", 0.6667, 0.1667, 0.2291], ["N", 0.8333, 0.5, 0.2291], ["N", 0.0, 0.8333, 0.2291], ["N", 1.0, 0.3333, 0.2291], ["H", 0.3333, 1.0, 0.2503], ["H", 0.1667, 0.1667, 0.2503], ["H", 0.3333, 0.5, 0.2503], ["H", 0.5, 0.8333, 0.2503], ["H", 0.6667, 0.6667, 0.2503], ["H", 0.6667, 0.1667, 0.2503], ["H", 0.8333, 0.5, 0.2503], ["H", 0.0, 0.8333, 0.2503], ["H", 1.0, 0.3333, 0.2503], ["Ta", 0.6886, 0.6572, 0.6373], ["O", 0.9879, 0.5232, 0.7258], ["O", 0.1287, 0.7371, 0.9183], ["O", 0.7305, 0.1392, 0.8169], ["Ta", 0.3841, 0.4848, 0.728], ["O", 0.3659, 0.9065, 0.7212], ["O", 0.5494, 0.5074, 0.7252], ["O", 0.4612, 0.9746, 0.9616], ["O", 0.235, 0.0582, 0.8391], ["O", 0.4937, 0.1717, 0.8211], ["O", 0.5976, 0.3948, 0.9125], ["Si", 0.2919, 0.0373, 0.6402], ["O", 0.9728, 0.9536, 0.8579], ["O", 0.0082, 0.4771, 0.962], ["Ta", 0.503, 0.8474, 0.8842], ["O", 0.7133, 0.8433, 0.9619], ["Si", 0.0696, 0.8983, 0.6883], ["O", 0.1098, 0.2912, 0.6233], ["Si", 0.9644, 0.1501, 0.6325], ["O", 0.1842, 0.857, 0.9648], ["O", 0.2662, 0.8913, 0.622], ["O", 0.1604, 0.0855, 0.7635], ["O", 0.7098, 0.2376, 0.9199], ["Si", 0.1372, 0.1363, 0.7334], ["O", 0.4683, 0.8558, 0.7935], ["Si", 0.0826, 0.4178, 0.9421], ["O", 0.3705, 0.522, 0.7654], ["O", 0.79, 0.3043, 0.8579], ["O", 0.8975, 0.8825, 0.766], ["O", 0.1999, 0.5241, 0.9205], ["Ta", 0.4194, 0.6639, 0.7927], ["O", 0.441, 0.1091, 0.6556], ["Si", 0.7706, 0.7223, 0.6994], ["O", 0.1667, 0.9739, 0.6622], ["O", 0.185, 0.3773, 0.9609], ["Ta", 0.7302, 0.8762, 0.7561], ["O", 0.4826, 0.5344, 0.962], ["O", 0.888, 0.5236, 0.673], ["O", 0.2789, 0.4603, 0.8566], ["Ta", 0.833, 0.9463, 0.8809], ["O", 0.6881, 0.8044, 0.6208], ["O", 0.9781, 0.0159, 0.6223], ["O", 0.7317, 0.4059, 0.8122], ["Si", 0.7297, 0.1397, 0.851], ["O", 0.8842, 0.7899, 0.9068], ["O", 0.9056, 0.0214, 0.9178], ["Ta", 0.4074, 0.9171, 0.7616], ["O", 0.3642, 0.3861, 0.9107], ["O", 0.2643, 0.2877, 0.7233], ["O", 0.361, 0.8116, 0.668], ["Ta", 0.4645, 0.8355, 0.7019], ["O", 0.9767, 0.2884, 0.9228], ["Si", 0.4781, 0.3711, 0.8914], ["O", 0.0159, 0.0013, 0.9653], ["O", 0.548, 0.0219, 0.6191], ["Ta", 0.9766, 0.6891, 0.8963], ["O", 0.6208, 0.744, 0.7811], ["Ta", 0.6525, 0.2259, 0.7959], ["O", 0.8624, 0.5152, 0.9153], ["Si", 0.947, 0.6042, 0.7034], ["O", 0.2554, 0.596, 0.815], ["O", 0.4898, 0.6024, 0.8223], ["O", 0.1154, 0.0106, 0.7129], ["O", 0.6926, 0.3812, 0.9613], ["Ta", 0.0708, 0.893, 0.7772], ["O", 0.8187, 0.6235, 0.7144], ["Ta", 0.3735, 0.5348, 0.9321], ["O", 0.2599, 0.9256, 0.7783], ["O", 0.7921, 0.3077, 0.7667], ["O", 0.6601, 0.8135, 0.8684], ["O", 0.1063, 0.6761, 0.6459], ["Si", 0.5876, 0.1581, 0.6381], ["O", 0.8641, 0.7053, 0.9627], ["Si", 0.7204, 0.3862, 0.9285], ["O", 0.5402, 0.5125, 0.6206], ["O", 0.0593, 0.3925, 0.7594], ["O", 0.8172, 0.2109, 0.7092], ["O", 0.8466, 0.107, 0.8642], ["O", 0.285, 0.1377, 0.6177], ["O", 0.2581, 0.6869, 0.7634], ["O", 0.8715, 0.5958, 0.8603], ["O", 0.6287, 0.2968, 0.6201], ["Si", 0.4211, 0.4727, 0.8435], ["O", 0.0789, 0.7622, 0.6983], ["Si", 0.232, 0.5736, 0.8483], ["O", 0.3803, 0.3279, 0.8276], ["O", 0.8526, 0.642, 0.6261], ["Si", 0.2715, 0.7601, 0.6398], ["O", 0.5293, 0.1085, 0.7666], ["O", 0.9038, 0.8342, 0.6802], ["O", 0.3928, 0.6375, 0.7062], ["Si", 0.0901, 0.92, 0.8456], ["O", 0.6503, 0.6452, 0.6752], ["O", 0.3458, 0.7209, 0.8626], ["Ta", 0.7968, 0.1342, 0.9283], ["O", 0.6726, 0.9703, 0.908], ["O", 0.0703, 0.5202, 0.8549], ["Si", 0.9444, 0.5653, 0.6414], ["Si", 0.3871, 0.1948, 0.8403], ["O", 0.0318, 0.8511, 0.815], ["O", 0.7821, 0.0643, 0.7647], ["Ta", 0.065, 0.5698, 0.765], ["Ta", 0.3052, 0.8247, 0.9431], ["O", 0.5785, 0.0169, 0.8614], ["O", 0.4804, 0.6911, 0.911], ["O", 0.6441, 0.9641, 0.6873], ["O", 0.8343, 0.1496, 0.6173], ["O", 0.5294, 0.4945, 0.8683], ["O", 0.333, 0.6855, 0.9613], ["O", 0.913, 0.1333, 0.6657], ["O", 0.7923, 0.1248, 0.9657], ["O", 0.326, 0.68, 0.6207], ["O", 0.7046, 0.1946, 0.6616], ["O", 0.7264, 0.8065, 0.7199], ["Ta", 0.8719, 0.8601, 0.9456], ["Ta", 0.8921, 0.4764, 0.8373], ["O", 0.0213, 0.7217, 0.7604], ["O", 0.9969, 0.5412, 0.8019], ["O", 0.4239, 0.2275, 0.8736], ["O", 0.5433, 0.8615, 0.7408], ["O", 0.399, 0.8938, 0.9084], ["Ta", 0.8916, 0.2358, 0.7451], ["Si", 0.7738, 0.1242, 0.6797], ["O", 0.0, 0.1513, 0.7334], ["O", 0.1037, 0.8215, 0.8681], ["O", 0.9353, 0.4563, 0.6191]]}, "structure_after_r2scan": {"lattice_angstrom": [[9.567, 5.524, 0.0], [-9.567, 5.524, 0.0], [0.0, 0.0, 48.136]], "sites_fractional": [["Ga", 0.9921, 0.491, 0.5827], ["Ga", 0.1777, 0.8404, 0.5823], ["Ga", 0.9988, 0.0039, 0.585], ["Ga", 0.1563, 0.3246, 0.5866], ["Ga", 0.3311, 0.6645, 0.5832], ["Ga", 0.3288, 0.1657, 0.5813], ["Ga", 0.4994, 0.4968, 0.5824], ["Ga", 0.6697, 0.835, 0.5827], ["Ga", 0.5067, 0.0021, 0.5822], ["Ga", 0.6613, 0.3264, 0.5834], ["Ga", 0.8382, 0.6632, 0.5809], ["Ga", 0.8308, 0.1651, 0.5804], ["N", 0.1617, 0.665, 0.5706], ["N", 0.3391, 0.0025, 0.5685], ["N", 0.1621, 0.1663, 0.5691], ["N", 0.3289, 0.4947, 0.572], ["N", 0.5, 0.8298, 0.57], ["N", 0.497, 0.3317, 0.5693], ["N", 0.6701, 0.6655, 0.5698], ["N", 0.8322, 0.9959, 0.5683], ["N", 0.6674, 0.1679, 0.5677], ["N", 0.8274, 0.4951, 0.569], ["N", 0.0049, 0.8358, 0.5721], ["N", 0.0008, 0.3336, 0.5688], ["Ga", 0.1656, 0.6661, 0.5294], ["Ga", 0.3348, 0.001, 0.5286], ["Ga", 0.1653, 0.1673, 0.5293], ["Ga", 0.3314, 0.4979, 0.5302], ["Ga", 0.5004, 0.8332, 0.5293], ["Ga", 0.4998, 0.333, 0.529], ["Ga", 0.667, 0.6668, 0.5289], ["Ga", 0.8334, 0.9994, 0.5287], ["Ga", 0.6669, 0.1671, 0.5283], ["Ga", 0.8321, 0.4983, 0.5287], ["Ga", 0.0013, 0.8352, 0.5296], ["Ga", 0.001, 0.3334, 0.529], ["N", 0.0, 0.5, 0.5156], ["N", 0.1667, 0.8333, 0.5156], ["N", 0.0, 0.0, 0.5156], ["N", 0.1667, 0.3333, 0.5156], ["N", 0.3333, 0.6667, 0.5156], ["N", 0.3333, 0.1667, 0.5156], ["N", 0.5, 0.5, 0.5156], ["N", 0.6667, 0.8333, 0.5156], ["N", 0.5, 0.0, 0.5156], ["N", 0.6667, 0.3333, 0.5156], ["N", 0.8333, 0.6667, 0.5156], ["N", 0.8333, 0.1667, 0.5156], ["Ga", 0.0, 0.5, 0.475], ["Ga", 0.1667, 0.8333, 0.475], ["Ga", 0.0, 0.0, 0.475], ["Ga", 0.1667, 0.3333, 0.475], ["Ga", 0.3333, 0.6667, 0.475], ["Ga", 0.3333, 0.1667, 0.475], ["Ga", 0.5, 0.5, 0.475], ["Ga", 0.6667, 0.8333, 0.475], ["Ga", 0.5, 0.0, 0.475], ["Ga", 0.6667, 0.3333, 0.475], ["Ga", 0.8333, 0.6667, 0.475], ["Ga", 0.8333, 0.1667, 0.475], ["N", 0.1667, 0.6667, 0.4617], ["N", 0.3333, 1.0, 0.4617], ["N", 0.1667, 0.1667, 0.4617], ["N", 0.3333, 0.5, 0.4617], ["N", 0.5, 0.8333, 0.4617], ["N", 0.5, 0.3333, 0.4617], ["N", 0.6667, 0.6667, 0.4617], ["N", 0.8333, 1.0, 0.4617], ["N", 0.6667, 0.1667, 0.4617], ["N", 0.8333, 0.5, 0.4617], ["N", 0.0, 0.8333, 0.4617], ["N", 1.0, 0.3333, 0.4617], ["Ga", 0.1667, 0.6667, 0.421], ["Ga", 0.3333, 1.0, 0.421], ["Ga", 0.1667, 0.1667, 0.421], ["Ga", 0.3333, 0.5, 0.421], ["Ga", 0.5, 0.8333, 0.421], ["Ga", 0.5, 0.3333, 0.421], ["Ga", 0.6667, 0.6667, 0.421], ["Ga", 0.8333, 1.0, 0.421], ["Ga", 0.6667, 0.1667, 0.421], ["Ga", 0.8333, 0.5, 0.421], ["Ga", 0.0, 0.8333, 0.421], ["Ga", 1.0, 0.3333, 0.421], ["N", 0.0, 0.5, 0.4077], ["N", 0.1667, 0.8333, 0.4077], ["N", 0.0, 0.0, 0.4077], ["N", 0.1667, 0.3333, 0.4077], ["N", 0.3333, 0.6667, 0.4077], ["N", 0.3333, 0.1667, 0.4077], ["N", 0.5, 0.5, 0.4077], ["N", 0.6667, 0.8333, 0.4077], ["N", 0.5, 0.0, 0.4077], ["N", 0.6667, 0.3333, 0.4077], ["N", 0.8333, 0.6667, 0.4077], ["N", 0.8333, 0.1667, 0.4077], ["Ga", 0.0, 0.5, 0.3671], ["Ga", 0.1667, 0.8333, 0.3671], ["Ga", 0.0, 0.0, 0.3671], ["Ga", 0.1667, 0.3333, 0.3671], ["Ga", 0.3333, 0.6667, 0.3671], ["Ga", 0.3333, 0.1667, 0.3671], ["Ga", 0.5, 0.5, 0.3671], ["Ga", 0.6667, 0.8333, 0.3671], ["Ga", 0.5, 0.0, 0.3671], ["Ga", 0.6667, 0.3333, 0.3671], ["Ga", 0.8333, 0.6667, 0.3671], ["Ga", 0.8333, 0.1667, 0.3671], ["N", 0.1667, 0.6667, 0.3538], ["N", 0.3333, 1.0, 0.3538], ["N", 0.1667, 0.1667, 0.3538], ["N", 0.3333, 0.5, 0.3538], ["N", 0.5, 0.8333, 0.3538], ["N", 0.5, 0.3333, 0.3538], ["N", 0.6667, 0.6667, 0.3538], ["N", 0.8333, 1.0, 0.3538], ["N", 0.6667, 0.1667, 0.3538], ["N", 0.8333, 0.5, 0.3538], ["N", 0.0, 0.8333, 0.3538], ["N", 1.0, 0.3333, 0.3538], ["H", 0.3333, 1.0, 0.3326], ["H", 0.1667, 0.1667, 0.3326], ["H", 0.3333, 0.5, 0.3326], ["H", 0.5, 0.8333, 0.3326], ["H", 0.6667, 0.6667, 0.3326], ["H", 0.6667, 0.1667, 0.3326], ["H", 0.8333, 0.5, 0.3326], ["H", 0.0, 0.8333, 0.3326], ["H", 1.0, 0.3333, 0.3326], ["Ga", 0.0021, 0.4989, 0.9991], ["Ga", 0.1659, 0.8355, 0.0016], ["Ga", 0.0033, 0.0014, 0.0025], ["Ga", 0.1695, 0.3401, 0.9992], ["Ga", 0.3359, 0.6696, 0.0002], ["Ga", 0.3366, 0.1689, 0.0063], ["Ga", 0.5006, 0.5067, 0.9986], ["Ga", 0.6726, 0.8347, 0.9991], ["Ga", 0.5006, 0.0004, 0.9984], ["Ga", 0.6729, 0.3394, 0.9975], ["Ga", 0.8375, 0.6679, 0.0003], ["Ga", 0.8306, 0.1642, 0.0024], ["N", 0.1676, 0.6672, 0.0133], ["N", 0.3363, 0.0027, 0.0143], ["N", 0.1708, 0.1733, 0.0131], ["N", 0.3339, 0.5031, 0.0137], ["N", 0.5058, 0.8359, 0.0125], ["N", 0.504, 0.3391, 0.0118], ["N", 0.6689, 0.6666, 0.0131], ["N", 0.8356, 0.9999, 0.0146], ["N", 0.6634, 0.1696, 0.0127], ["N", 0.8377, 0.5016, 0.0129], ["N", 0.002, 0.8347, 0.015], ["N", 0.0001, 0.331, 0.0135], ["Ga", 0.1664, 0.6659, 0.0537], ["Ga", 0.334, 0.9988, 0.0548], ["Ga", 0.1659, 0.1681, 0.0545], ["Ga", 0.3335, 0.5007, 0.0538], ["Ga", 0.5013, 0.8337, 0.0533], ["Ga", 0.503, 0.3365, 0.0537], ["Ga", 0.6672, 0.6671, 0.0534], ["Ga", 0.8327, 0.9992, 0.0544], ["Ga", 0.6652, 0.1672, 0.0534], ["Ga", 0.8344, 0.5004, 0.0534], ["Ga", 0.9998, 0.8326, 0.0546], ["Ga", 0.0002, 0.3334, 0.0538], ["N", 0.0, 0.5, 0.0673], ["N", 0.1667, 0.8333, 0.0673], ["N", 0.0, 0.0, 0.0673], ["N", 0.1667, 0.3333, 0.0673], ["N", 0.3333, 0.6667, 0.0673], ["N", 0.3333, 0.1667, 0.0673], ["N", 0.5, 0.5, 0.0673], ["N", 0.6667, 0.8333, 0.0673], ["N", 0.5, 0.0, 0.0673], ["N", 0.6667, 0.3333, 0.0673], ["N", 0.8333, 0.6667, 0.0673], ["N", 0.8333, 0.1667, 0.0673], ["Ga", 0.0, 0.5, 0.1079], ["Ga", 0.1667, 0.8333, 0.1079], ["Ga", 0.0, 0.0, 0.1079], ["Ga", 0.1667, 0.3333, 0.1079], ["Ga", 0.3333, 0.6667, 0.1079], ["Ga", 0.3333, 0.1667, 0.1079], ["Ga", 0.5, 0.5, 0.1079], ["Ga", 0.6667, 0.8333, 0.1079], ["Ga", 0.5, 0.0, 0.1079], ["Ga", 0.6667, 0.3333, 0.1079], ["Ga", 0.8333, 0.6667, 0.1079], ["Ga", 0.8333, 0.1667, 0.1079], ["N", 0.1667, 0.6667, 0.1212], ["N", 0.3333, 1.0, 0.1212], ["N", 0.1667, 0.1667, 0.1212], ["N", 0.3333, 0.5, 0.1212], ["N", 0.5, 0.8333, 0.1212], ["N", 0.5, 0.3333, 0.1212], ["N", 0.6667, 0.6667, 0.1212], ["N", 0.8333, 1.0, 0.1212], ["N", 0.6667, 0.1667, 0.1212], ["N", 0.8333, 0.5, 0.1212], ["N", 0.0, 0.8333, 0.1212], ["N", 1.0, 0.3333, 0.1212], ["Ga", 0.1667, 0.6667, 0.1619], ["Ga", 0.3333, 1.0, 0.1619], ["Ga", 0.1667, 0.1667, 0.1619], ["Ga", 0.3333, 0.5, 0.1619], ["Ga", 0.5, 0.8333, 0.1619], ["Ga", 0.5, 0.3333, 0.1619], ["Ga", 0.6667, 0.6667, 0.1619], ["Ga", 0.8333, 1.0, 0.1619], ["Ga", 0.6667, 0.1667, 0.1619], ["Ga", 0.8333, 0.5, 0.1619], ["Ga", 0.0, 0.8333, 0.1619], ["Ga", 1.0, 0.3333, 0.1619], ["N", 0.0, 0.5, 0.1752], ["N", 0.1667, 0.8333, 0.1752], ["N", 0.0, 0.0, 0.1752], ["N", 0.1667, 0.3333, 0.1752], ["N", 0.3333, 0.6667, 0.1752], ["N", 0.3333, 0.1667, 0.1752], ["N", 0.5, 0.5, 0.1752], ["N", 0.6667, 0.8333, 0.1752], ["N", 0.5, 0.0, 0.1752], ["N", 0.6667, 0.3333, 0.1752], ["N", 0.8333, 0.6667, 0.1752], ["N", 0.8333, 0.1667, 0.1752], ["Ga", 0.0, 0.5, 0.2158], ["Ga", 0.1667, 0.8333, 0.2158], ["Ga", 0.0, 0.0, 0.2158], ["Ga", 0.1667, 0.3333, 0.2158], ["Ga", 0.3333, 0.6667, 0.2158], ["Ga", 0.3333, 0.1667, 0.2158], ["Ga", 0.5, 0.5, 0.2158], ["Ga", 0.6667, 0.8333, 0.2158], ["Ga", 0.5, 0.0, 0.2158], ["Ga", 0.6667, 0.3333, 0.2158], ["Ga", 0.8333, 0.6667, 0.2158], ["Ga", 0.8333, 0.1667, 0.2158], ["N", 0.1667, 0.6667, 0.2291], ["N", 0.3333, 1.0, 0.2291], ["N", 0.1667, 0.1667, 0.2291], ["N", 0.3333, 0.5, 0.2291], ["N", 0.5, 0.8333, 0.2291], ["N", 0.5, 0.3333, 0.2291], ["N", 0.6667, 0.6667, 0.2291], ["N", 0.8333, 1.0, 0.2291], ["N", 0.6667, 0.1667, 0.2291], ["N", 0.8333, 0.5, 0.2291], ["N", 0.0, 0.8333, 0.2291], ["N", 1.0, 0.3333, 0.2291], ["H", 0.3333, 1.0, 0.2503], ["H", 0.1667, 0.1667, 0.2503], ["H", 0.3333, 0.5, 0.2503], ["H", 0.5, 0.8333, 0.2503], ["H", 0.6667, 0.6667, 0.2503], ["H", 0.6667, 0.1667, 0.2503], ["H", 0.8333, 0.5, 0.2503], ["H", 0.0, 0.8333, 0.2503], ["H", 1.0, 0.3333, 0.2503], ["Ta", 0.6856, 0.6592, 0.6379], ["O", 0.9722, 0.5158, 0.7251], ["O", 0.1251, 0.7299, 0.918], ["O", 0.7164, 0.1327, 0.8159], ["Ta", 0.3666, 0.4758, 0.7274], ["O", 0.3506, 0.8968, 0.7209], ["O", 0.534, 0.5034, 0.7256], ["O", 0.4588, 0.9671, 0.9615], ["O", 0.2223, 0.0501, 0.8392], ["O", 0.48, 0.164, 0.8208], ["O", 0.594, 0.3885, 0.9112], ["Si", 0.2816, 0.0315, 0.6399], ["O", 0.9614, 0.9415, 0.8577], ["O", 0.0021, 0.4682, 0.962], ["Ta", 0.4945, 0.8414, 0.8835], ["O", 0.7121, 0.8386, 0.9614], ["Si", 0.052, 0.8894, 0.6869], ["O", 0.1026, 0.2868, 0.6234], ["Si", 0.9564, 0.1458, 0.6325], ["O", 0.182, 0.8533, 0.9643], ["O", 0.2564, 0.886, 0.6217], ["O", 0.1451, 0.0754, 0.7623], ["O", 0.7045, 0.2297, 0.9199], ["Si", 0.1204, 0.1276, 0.7324], ["O", 0.4514, 0.8468, 0.7929], ["Si", 0.0771, 0.4095, 0.942], ["O", 0.352, 0.5127, 0.7649], ["O", 0.7817, 0.2958, 0.8578], ["O", 0.881, 0.8756, 0.7667], ["O", 0.1932, 0.5157, 0.9202], ["Ta", 0.4029, 0.6543, 0.7922], ["O", 0.4301, 0.1038, 0.6555], ["Si", 0.753, 0.7136, 0.6989], ["O", 0.1538, 0.9664, 0.6614], ["O", 0.181, 0.3718, 0.961], ["Ta", 0.7146, 0.8703, 0.756], ["O", 0.4795, 0.5304, 0.9619], ["O", 0.8748, 0.5174, 0.6722], ["O", 0.2647, 0.4529, 0.8566], ["Ta", 0.8226, 0.9383, 0.88], ["O", 0.6844, 0.8044, 0.6209], ["O", 0.9711, 0.0123, 0.6222], ["O", 0.7177, 0.3984, 0.8127], ["Si", 0.7194, 0.1323, 0.85], ["O", 0.8827, 0.7799, 0.9069], ["O", 0.8968, 0.0111, 0.917], ["Ta", 0.3927, 0.9104, 0.7611], ["O", 0.3599, 0.3804, 0.9111], ["O", 0.248, 0.2783, 0.7223], ["O", 0.35, 0.8079, 0.6676], ["Ta", 0.4511, 0.8281, 0.7014], ["O", 0.9717, 0.2775, 0.9231], ["Si", 0.4711, 0.365, 0.8909], ["O", 0.0135, 0.9963, 0.9647], ["O", 0.5383, 0.0171, 0.6192], ["Ta", 0.9728, 0.6785, 0.8955], ["O", 0.604, 0.7356, 0.7805], ["Ta", 0.638, 0.2207, 0.7953], ["O", 0.8587, 0.5059, 0.9153], ["Si", 0.9308, 0.5967, 0.7026], ["O", 0.2413, 0.5904, 0.8152], ["O", 0.474, 0.5921, 0.8217], ["O", 0.0915, 0.0016, 0.7113], ["O", 0.6849, 0.3743, 0.9607], ["Ta", 0.0543, 0.884, 0.7766], ["O", 0.801, 0.6141, 0.7135], ["Ta", 0.3685, 0.5298, 0.9321], ["O", 0.2436, 0.9171, 0.7771], ["O", 0.7779, 0.3044, 0.7662], ["O", 0.6482, 0.8047, 0.8682], ["O", 0.0966, 0.6715, 0.6462], ["Si", 0.577, 0.1531, 0.638], ["O", 0.8618, 0.7002, 0.9629], ["Si", 0.7145, 0.3787, 0.9279], ["O", 0.5399, 0.5147, 0.6207], ["O", 0.0443, 0.3849, 0.759], ["O", 0.8025, 0.2026, 0.7089], ["O", 0.8361, 0.096, 0.8622], ["O", 0.2764, 0.1323, 0.6174], ["O", 0.2402, 0.6778, 0.7631], ["O", 0.856, 0.5875, 0.8602], ["O", 0.6197, 0.2918, 0.62], ["Si", 0.406, 0.4641, 0.8431], ["O", 0.0617, 0.7554, 0.6978], ["Si", 0.219, 0.5674, 0.8485], ["O", 0.3637, 0.3181, 0.8277], ["O", 0.847, 0.6396, 0.6255], ["Si", 0.261, 0.7548, 0.6394], ["O", 0.5141, 0.1017, 0.7661], ["O", 0.885, 0.8198, 0.6779], ["O", 0.3779, 0.6307, 0.706], ["Si", 0.0792, 0.9096, 0.845], ["O", 0.6305, 0.6396, 0.6753], ["O", 0.3355, 0.7142, 0.8629], ["Ta", 0.7904, 0.1256, 0.9284], ["O", 0.6669, 0.9654, 0.907], ["O", 0.0587, 0.5185, 0.856], ["Si", 0.935, 0.5615, 0.6409], ["Si", 0.3741, 0.1871, 0.8402], ["O", 0.0202, 0.8411, 0.8146], ["O", 0.7675, 0.0588, 0.765], ["Ta", 0.0474, 0.5611, 0.7644], ["Ta", 0.302, 0.8189, 0.9428], ["O", 0.5687, 0.0095, 0.8608], ["O", 0.4724, 0.6869, 0.9111], ["O", 0.632, 0.9561, 0.6865], ["O", 0.8271, 0.1465, 0.6171], ["O", 0.5162, 0.487, 0.8677], ["O", 0.3275, 0.6787, 0.9613], ["O", 0.9016, 0.1265, 0.6655], ["O", 0.7852, 0.1182, 0.9659], ["O", 0.3156, 0.6747, 0.6206], ["O", 0.6943, 0.1894, 0.6614], ["O", 0.7204, 0.8052, 0.7197], ["Ta", 0.8705, 0.8539, 0.945], ["Ta", 0.8791, 0.4698, 0.8372], ["O", 0.0027, 0.7121, 0.7601], ["O", 0.9838, 0.5324, 0.802], ["O", 0.4142, 0.2206, 0.8733], ["O", 0.5318, 0.8569, 0.7402], ["O", 0.3942, 0.8914, 0.9082], ["Ta", 0.8764, 0.2286, 0.7448], ["Si", 0.7614, 0.1161, 0.6793], ["O", 0.9834, 0.1431, 0.7332], ["O", 0.0956, 0.8109, 0.8672], ["O", 0.9293, 0.4531, 0.6188]]}, "definitions": "The barrier for holes is the channel's valence edge less the insulator's, and that for electrons is the insulator's conduction edge less the channel's. By our own rule, the glass's valence edge passes over one filled level for every 20 anions, which in oxides usually puts it 0.2 to 0.7 eV under the highest, and with nitrogen can put it further. Its conduction edge passes over up to as many empty levels that are spread over fewer than ten atoms.", "run_times": ["r²SCAN and HSE06 on the channel's crystal (4 atoms): 11 s on 16 vCPUs (Intel Xeon).", "melt, quench and vibrations of the glass with PET-MAD, 6 runs (104 atoms): 1,718 to 2,191 s each on 4 vCPUs (AMD EPYC).", "r²SCAN relaxation of the glass in the DFT code, 6 runs (104 atoms): 182 to 539 s each on 16 vCPUs (AMD EPYC, Intel Xeon).", "levels of the glass in the DFT code, once with HSE06 and twice with dielectric-dependent PBE0, 6 runs (104 atoms): 229 to 577 s each on 16 vCPUs (AMD EPYC, Intel Xeon).", "melt and quench of the insulator on the channel with PET-MAD, 10 runs (294 atoms): 767 to 2,152 s each on 16 vCPUs (AMD EPYC, Intel Xeon).", "r²SCAN relaxation of the stack in the DFT code, 10 runs (384 atoms): 377 to 738 s each on 16 vCPUs (AMD EPYC, Intel Xeon)."]}